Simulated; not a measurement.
{"formula": "Sc3Ag4Zn4", "space_group": "Immm", "property": "optical response and colour of a metal", "method": {"name": "r²SCAN", "program": "dft", "known_error": "In our tests on 21 metals, its reflectance near 633 nm missed the measured one by 4 percentage points in the median, but by 19 to 28 in copper, TiN and AuAl₂, and in an earlier test by 38 in VN."}, "notes": ["The spectrum is that of independent particles, without local fields or spin–orbit coupling. The free electrons' damping isn't calculated, but taken as 0.1 eV. The transitions between bands are smeared by 0.1 eV, and their lifetimes, which would smooth peaks and dips, are left out.", "A reflectance is a flat surface's at normal incidence, and the colour is that of its mirror reflection in daylight. They and ε are means over polarisations. The film is free-standing and has that mean ε, and the sunlight is AM1.5G. The sphere is far smaller than the wavelength, and a value for a range is a mean over photon energy.", "r²SCAN puts the filled d bands of Ag too high, so any transitions from them begin too low, in a true metal by some tenths of an eV.", "The lowest plasmon is taken as the first energy at which ε₁ rises through zero with an ε₂ under 2, or under 5 if that zero is sharp. The strongest peak of energy loss can lie far higher. Over 8 eV ε₁ often grazes zero, so the plasmon can be many eV wide, and another zero could have counted. Its energy hasn't been tested against measurement."], "structure": {"cell": {"a": 3.117, "b": 4.507, "c": 27.8}, "sites": [["Sc", "2a", 0, 0, 0], ["Sc", "4j", 0.5, 0, 0.362], ["Ag", "4i", 0, 0, 0.2669], ["Ag", "4j", 0.5, 0, 0.0914], ["Zn", "4i", 0, 0, 0.4553], ["Zn", "4j", 0.5, 0, 0.1842]], "relaxed_in": "r²SCAN", "starting_structure": "a calculated one from the Alexandria database"}, "values": {"unscreened_plasma_energy_of_free_electrons_eV": 4.05, "least_unscreened_plasma_energy_over_polarisations_eV": 2.68, "polarisation_of_plasmon_and_onset": "along a", "lowest_plasmon_eV": 11.47, "interband_onset_eV": null, "reflectance_percent": {"450 nm": 47, "550 nm": 55, "633 nm": 63, "650 nm": 65}, "permittivity_at_633_nm": {"ε1": -9.0, "ε2": 11}, "interband_ε2": {"0.5 eV": 114, "0.75 eV": 56, "1 eV": 37, "1.25 eV": 25, "1.5 eV": 19, "2 eV": 11, "3 eV": 8.6, "5 eV": 6.3}, "plasmonic_quality_−ε1/ε2_at_633_nm": 0.79, "colour_CIELAB": {"L*": 80, "a*": 2, "b*": 9, "C*": 9}, "sunlight_absorbed_by_an_opaque_piece_percent": 35, "daylight_through_a_10_nm_film_percent": 38, "width_of_hyperbolic_range_eV": 0.0, "absorption_of_a_small_sphere_in_water_um2_per_um3": {"400 to 700 nm": 26, "700 to 1350 nm": 5.1}, "mean_interband_ε2_from_800_to_2500_nm": 43}, "ground_state": {"method": "r²SCAN", "program": "dft", "energy_above_hull_meV_per_atom": 74, "magnetic_order": "none"}, "notes_on_the_results": {"notes": ["The free electrons' plasma energy is 4.05 eV (5.0 along a, 4.1 along b and 2.7 along c). The plasmon is given for light polarised along a, where the crystal conducts best. With the transitions between bands, the lowest plasmon lies at 11.47 eV, where that polarisation's ε₁ rises through zero and ε₂, with the free electrons' part, is 0.97.", "Up to 8 eV, the mean ε₂ of the transitions between bands has a local peak of 10 at 4.2 eV. For light polarised along a, the ε₂ of the transitions between bands is already over 1 at 0.3 eV, the lowest energy that is looked at, so no onset is given. A clear window, in which it stays under 1 just above the plasmon, is looked for only where the plasmon lies under 5 eV.", "At 633 nm, by axis, ε is −15 + 13i along a, −4.9 + 10i along b and −7.2 + 11i along c. Depending on the polarisation, it reflects 74% along a, 55% along b and 61% along c, a contrast of 19 points.", "Between 0.5 and 5 eV, a small sphere of it in water absorbs with its most prominent peak at 3.68 eV, where its cross-section for each volume is 45 μm² per μm³ and ε is −1.5 + 6.5i for the polarisation that absorbs most. By 5 eV that cross-section has risen further, to 78. The sphere's plasmon needs ε₁ near −3.5 and a small ε₂.", "From 3.22 eV to 4.32 eV, ε₁ is negative for one polarisation and positive for another, and that is the widest of several such stretches. But to count as hyperbolic it has to be larger in size than ε₂ in both, and no such range is 0.05 eV wide. Within that stretch it comes nearest at 3.74 eV, where ε is −1.4 + 6.4i along a, 1.6 + 7.5i along b and 0.52 + 7.2i along c."]}, "run_times": {"this_property": ["r²SCAN single point with independent-particle optics (11 atoms, 384 k-points, 192-point k-mesh for the optics, 155 bands, k·p interpolation between the k-points): 4.1 min on 4 vCPUs (Intel Xeon)."]}}